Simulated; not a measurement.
{"film": "amorphous Ga₂O₃", "defect": "one H in an oxygen vacancy", "method": "Plane-wave PAW DFT in VASP 6.6.1, with the potentials In_d, Ga_d_GW, Zn, O and H, at 450 eV, in a periodic amorphous cell of about 72 metal atoms, made self-consistent at the one k-point (¼, ¼, ¼). Each run begins with a rough one in PBEsol, which in a charged cell gives a BRMIX warning, as it starts from neutral atoms. Every run is a single point at a structure that r²SCAN relaxed in our DFT code, in a cell that a learned potential had quenched. A defect's structure is a minimum from a search about one site. It needn't be the lowest there, nor its charge the stable one. The cell has one defect for about 100 O, and a uniform background cancels any charge. Its O are matched to the perfect film's by the least movement, which also names any vacant site, and a distance from the defect is from the nearest of that site and its H. r²SCAN and LAK are meta-GGAs, and HSE06 is a screened hybrid. A quadrupole coupling, as NMR sees it, is C_Q = eQV_zz/h, where V_zz is the largest principal value in size of the electric field gradient at the nucleus, with the atoms at rest and no spin. η is that tensor's asymmetry, from 0 to 1, and near 1 the sign of C_Q means little. Q is 2.85783 for ²H, −25.58 for ¹⁷O, 772 for ¹¹⁵In, 107 for ⁷¹Ga and 122 for ⁶⁷Zn, in mb (Pyykkö, Mol. Phys. 116, 1328, 2018), the last good to 8%. The cores are frozen, so their polarisation is left out. The atoms described are any H, any hydroxyl's O, the nearest metal to any H on metal and, where electrons are trapped, the nearby metal or pair of metals whose spheres gain most s electrons in r²SCAN. Beside an H, those must also match the metals that hold the electrons in our DFT code. If that leaves no O or no metal, the most changed one is added, which is that within 4 Å whose 1s level the defect moves most, up or down. In, Ga and Zn count as bonded to O within 2.65, 2.35 and 2.5 Å, and to H within 2.45, 2.2 and 2.25, and H to O within 1.3.", "film's_making": "The film is modelled by 8 cubic, periodic and stoichiometric cells of 180 atoms, with no surface and no hydrogen of their own. A learned potential cooled each from a melt, at 10 K/ps from 1,900 to 700 K, at no pressure. r²SCAN relaxed the cells to zero pressure, though a cube keeps a shear stress of about 1 GPa, and aged them: it put a vacancy (neutral, and +2) or a proton at each O, or a hydride beside each metal atom, relaxed, undid that and relaxed again, and kept any form that was over 0.04 eV lower with no O–O or metal–metal bond. A wider search can still find lower ones. A sputtered or ALD film isn't made so, and its structure may differ.", "known_errors": "Against PySCF's r²SCAN with all electrons in 11 small molecules, the gradients at In, Ga and Zn were on average 10 to 12% too small with the usual potentials, and 2 to 4% with semicore ones, which free the next s and p shells. With either they were about 4% too small at O, and 3% too large at H. In four cells of amorphous InGaZnO₄, semicore potentials raised In's by 10%, Ga's by 9% and Zn's by 4%. No value here is corrected for that. In five defects' cells with the usual potentials, a cutoff of 600 eV or four k-points moved an element's in r²SCAN by under 1% on average. No larger cell was tried, and no second code has repeated a film.", "lab_check": "Against seven measured couplings of Zn, Ga and O in crystalline oxides and hydroxides, r²SCAN's median miss was 20%, which misses our bar of 15%, LAK's 20% and HSE06's 18%. r²SCAN's were 20 to 26% too small at three Ga, 43% at the one Zn, and up to 17% too large at three O. With semicore potentials, which we tried afterwards, its median miss was 18%. We found none at In or H, or in a film.", "series": "Quadrupole couplings: single H atoms in oxygen vacancies in amorphous Ga₂O₃", "cell": {"name": "cell 8, site 129", "atoms_with_no_defect": "Ga72 O108", "side_Å": 12.96, "film's_density_g/cm³": 5.26}, "charge": "−1", "hydrogen_is": "H on metal", "metals_about_the_vacant_site_in_the_perfect_film": "Ga3", "atoms_within_4_Å_of_the_defect_or_described_below,_by_their_numbers_in_this_cell,_xyz_in_Å": "the vacant site: 0.01 -0.76 0.27; H 179: 0.00 0.00 0.00; Ga 38: 1.16 0.81 -0.61; Ga 16: 0.00 -2.14 -0.68; Ga 32: 0.00 -1.83 1.80; O 151: -1.49 1.84 0.61; O 104: -0.69 -0.14 2.54; O 140: 1.25 -1.48 -1.97; O 99: -1.75 -1.82 -1.49; O 73: 0.62 1.18 -2.37; O 112: 1.37 2.35 0.52; O 128: 2.83 0.10 -0.58; Ga 69: -2.19 0.69 1.92; Ga 0: -0.16 2.78 1.46; O 160: -3.13 -0.37 0.79; O 134: 1.27 -1.51 3.18; Ga 43: -3.03 -0.60 -1.07; O 126: -1.29 -3.13 2.41; Ga 3: 0.84 0.37 3.59; O 101: -0.28 -3.92 -1.49; O 171: -3.04 1.08 -1.80; Ga 13: -2.66 2.50 -0.65; O 103: 3.15 -2.72 -0.19; Ga 51: 3.15 -1.52 -1.64; Ga 46: 1.20 -0.42 -3.55; Ga 48: -0.62 2.44 -2.90; O 79: 1.34 -3.83 2.22; O 137: 2.56 0.86 2.90; O 152: 0.35 2.31 3.21", "about_this_form": ["Its H is bonded as at charge +1, and metals nearby trap the two further electrons. Except in Ga-rich films with no In, such forms nearly always lie over their site's form at +1 in HSE06, even with the Fermi level at the conduction edge.", "The film doesn't go back once this defect is undone, so its changes include a lasting rearrangement."], "nuclei": [{"nucleus": "²H of atom 179", "is": "an H on metal", "neighbours_(and_how_many_O_each_metal_has)": "Ga at 1.54 Å (3 O); nearest O at 2.45 and 2.63 Å", "C_Q_MHz": {"r²SCAN": 0.082, "LAK": 0.085, "HSE06": 0.082}, "η": {"r²SCAN": 0.1, "LAK": 0.11, "HSE06": 0.1}}, {"nucleus": "¹⁷O of atom 79", "is": "the most changed O within 4 Å", "neighbours_(and_how_many_O_each_metal_has)": "Ga at 1.82 Å (4 O), Ga at 1.86 Å (4 O), Ga at 2.13 Å (5 O)", "from_the_defect_Å": 3.87, "in_the_perfect_film": "Ga at 1.82 Å (4 O), Ga at 1.93 Å (5 O), Ga at 1.95 Å (5 O)", "moved_from_there_Å": 1.78, "in_the_perfect_film_in_r²SCAN": {"C_Q_MHz": 5.56, "η": 0.52}, "C_Q_MHz": {"r²SCAN": 4.14, "LAK": 4.01, "HSE06": 4.21}, "η": {"r²SCAN": 0.79, "LAK": 0.75, "HSE06": 0.83}}, {"nucleus": "⁷¹Ga of atom 38", "is": "the nearest metal to an H on metal", "neighbours": "O at 1.82, 1.88 and 1.92 Å; H at 1.54 Å; nearest metal Ga at 3.15 Å", "from_the_defect_Å": 1.54, "in_the_perfect_film": "O at 1.82, 1.85, 1.87 and 1.89 Å; nearest metal Ga at 3.05 Å", "moved_from_there_Å": 0.33, "in_the_perfect_film_in_r²SCAN": {"C_Q_MHz": 11.9, "η": 0.9}, "C_Q_MHz": {"r²SCAN": -26.3, "LAK": -26.3, "HSE06": -26.8}, "η": {"r²SCAN": 0.6, "LAK": 0.61, "HSE06": 0.59}}, {"nucleus": "⁷¹Ga of atom 16", "is": "a metal with a share of the trapped electrons", "neighbours": "O at 1.91, 1.95 and 1.97 Å; nearest metal Ga at 2.50 Å", "from_the_defect_Å": 1.67, "in_the_perfect_film": "O at 1.87, 1.93, 1.93, 1.95 and 1.97 Å; nearest metal Ga at 2.86 Å", "moved_from_there_Å": 0.3, "s_electrons_gained_in_r²SCAN": 0.14, "in_the_perfect_film_in_r²SCAN": {"C_Q_MHz": -10.9, "η": 0.38}, "C_Q_MHz": {"r²SCAN": -26.8, "LAK": -28.3, "HSE06": -27.8}, "η": {"r²SCAN": 0.56, "LAK": 0.54, "HSE06": 0.56}}, {"nucleus": "⁷¹Ga of atom 32", "is": "a metal with a share of the trapped electrons", "neighbours": "O at 1.90, 1.93 and 1.97 Å; nearest metal Ga at 2.50 Å", "from_the_defect_Å": 1.87, "in_the_perfect_film": "O at 1.85, 1.89, 1.92, 1.95 and 2.00 Å; nearest metal Ga at 2.86 Å", "moved_from_there_Å": 0.14, "s_electrons_gained_in_r²SCAN": 0.12, "in_the_perfect_film_in_r²SCAN": {"C_Q_MHz": -7.5, "η": 0.57}, "C_Q_MHz": {"r²SCAN": -27.0, "LAK": -28.2, "HSE06": -28.0}, "η": {"r²SCAN": 0.43, "LAK": 0.43, "HSE06": 0.42}}], "other_atoms_within_4_Å": {"columns": "the atom (and its neighbours), its distance from the defect in Å, C_Q in MHz in the perfect film in r²SCAN, the same here in r²SCAN, LAK and HSE06, and η here in r²SCAN", "rows": ["O 151 (Ga3) 2.45 4.85 5.26 4.98 5.41 0.65", "O 104 (Ga3) 2.45 5.26 5.54 5.17 5.71 0.43", "O 140 (Ga3) 2.66 6.15 6.45 6.17 6.53 0.54", "O 99 (Ga3) 2.70 5.69 6.00 5.59 6.22 0.43", "O 73 (Ga3) 2.72 5.60 5.62 5.25 5.82 0.51", "O 112 (Ga3) 2.76 4.58 4.37 4.06 4.56 0.39", "O 128 (Ga3) 2.90 4.87 4.90 4.57 5.11 0.70", "Ga 69 (4 O) 3.00 18.5 20.4 20.6 21.3 0.25", "Ga 0 (4 O) 3.15 20.3 18.4 18.3 18.9 0.83", "O 160 (Ga3) 3.20 -4.81 5.16 4.81 5.37 0.80", "O 134 (Ga3) 3.26 5.19 4.95 4.54 5.19 0.48", "Ga 43 (4 O) 3.27 18.1 16.6 16.6 17.0 0.92", "O 126 (Ga3) 3.44 6.38 5.73 5.29 5.96 0.17", "Ga 3 (5 O) 3.61 -19.4 -14.3 -14.4 -14.9 0.10", "O 101 (Ga3) 3.62 5.86 5.81 5.35 6.05 0.52", "O 171 (Ga3) 3.70 6.48 6.59 6.24 6.75 0.15", "Ga 13 (4 O) 3.71 -14.4 -15.2 -15.1 -15.8 0.27", "O 103 (Ga3) 3.73 4.00 4.92 4.52 5.17 0.47", "Ga 51 (6 O) 3.75 9.0 6.6 6.7 6.9 0.97", "Ga 46 (5 O) 3.77 29.7 31.0 31.2 31.8 0.93", "Ga 48 (4 O) 3.84 20.3 22.8 22.9 23.5 0.18", "O 137 (Ga3) 3.97 5.73 5.78 5.34 6.01 0.11", "O 152 (Ga3) 3.97 5.16 5.29 5.02 5.38 0.50"]}, "run_times": ["r²SCAN ground state, with core levels and field gradients, in VASP, 2 runs (180 atoms): 736 to 788 s each on 16 vCPUs (AMD EPYC).", "LAK ground state, with core levels and field gradients, in VASP (180 atoms): 796 s on 16 vCPUs (AMD EPYC).", "HSE06 ground state, with core levels and field gradients, in VASP (180 atoms): 2,558 s on 16 vCPUs (AMD EPYC)."]}